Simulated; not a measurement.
{"formula": "Tl3Mn2Br2Cl5", "space_group": "I4/mmm", "property": "effective masses", "method": {"name": "r²SCAN+U+rVV10 without spin–orbit coupling or phonons, as the bare bands' conductivity masses, averaged over each edge's carriers at 300 K", "program": "The DFT code and BoltzTraP2 26.3.1"}, "notes": ["A carrier's mass is the harmonic mean over directions.", "The distance to the next band is the least at one k-point, among the states within 0.1 eV of the edge.", "The masses are averaged over magnetic domains.", "Spin–orbit coupling on its heavy atoms can change the masses markedly.", "The moments are held in their order, which a real crystal may have lost at 300 K. Another order, even of nearly the same energy, can halve or double a heavy mass.", "These masses can depend strongly on the U, and with the same U two codes differed by a quarter in one of our tests. Real carriers in such a crystal may hop as small polarons, which are left out.", "The remaining notes are on the crystal's structure and ground state.", "In our tests on five chlorides and bromides, the gap in r²SCAN with a U was up to 1.5 eV too narrow.", "With spin–orbit coupling a gap in r²SCAN+U+rVV10 is usually too narrow, so it needn't be nearer the real one than the gap without.", "r²SCAN+U+rVV10 can choose the wrong magnetic order, or give one to a crystal that really has none."], "caution": "Some of these results are doubtful; see the notes after them.", "structure": {"cell": {"a": 4.978, "c": 26.379}, "sites": [["Tl", "2a", 0, 0, 0], ["Tl", "4e", 0, 0, 0.1792], ["Mn", "4e", 0, 0, 0.4039], ["Br", "4e", 0, 0, 0.3031], ["Cl", "2b", 0, 0, 0.5], ["Cl", "8g", 0, 0.5, 0.0926]], "relaxed_in": "r²SCAN+U+rVV10 (U = 1.7 eV on Mn)", "starting_structure": "a calculated one from the Alexandria database"}, "values": {"electron_mass_mₑ": 0.58, "electron_masses_by_direction_mₑ": {"in the ab plane": 0.39, "along c": 9.7}, "electron_density_of_states_mass_mₑ": 1.7, "effective_density_of_conduction_states_at_300_K_per_cm3": 5.7e+19, "distance_to_the_next_conduction_band_of_its_spin_eV": 0.0, "hole_mass_mₑ": 7.5, "hole_masses_by_direction_mₑ": {"in the ab plane": 9.5, "along c": 5.2}, "hole_density_of_states_mass_mₑ": 14, "effective_density_of_valence_states_at_300_K_per_cm3": 1.3e+21, "distance_to_the_next_valence_band_of_its_spin_eV": 0.0}, "ground_state": {"method": "r²SCAN+U+rVV10", "program": "dft", "energy_above_hull_meV_per_atom": 9, "magnetic_order": "antiferromagnetic"}, "notes_on_the_results": {"notes": ["The magnetic cell is twice as large as the crystal's primitive cell. That folds the bands, so the next band can be the same one, brought from another wavevector."], "on_the_method": {"known_error": "We have no test on magnets or on bands as narrow as its holes', whose masses depend strongly on the functional and the U, and whose real carriers often hop as small polarons."}}, "run_times": {"this_property": ["r²SCAN+U+rVV10 single point with band energies, 7 runs (24 atoms, 64 k-points, spin-polarised): from 8 s (bands at 2 k-points) to 4.2 min (bands at 320 k-points) on 16 vCPUs, summing to 12 min.", "BoltzTraP2, band interpolation and Boltzmann transport (24 atoms, 26 bands, 589 irreducible k-points): 12 s on 4 vCPUs (Intel Xeon).", "Together these used 3.2 vCPU-hours."]}}